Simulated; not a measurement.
{"formula": "Sc8RhAu2", "space_group": "C2/m", "property": "electric field gradients and quadrupole couplings", "method": {"name": "r²SCAN", "program": "dft", "known_error": "These runs use the DFT code's usual PAW data, as the ground state did."}, "notes": ["The gradients are for atoms at rest. Vzz is the tensor's principal value of largest size. A coupling is the size of eQVzz/h, for the isotope's tabulated quadrupole moment Q (Stone, IAEA, INDC(NDS)-0833, 2021). A site's number counts its element's sites in the structure's order.", "Spin–orbit coupling is left out, which can move the gradients at and beside Au. In our tests it moved some heavy elements' by next to nothing, and Bi's in Bi₂Se₃ by over half.", "The gradients are those of the magnetic state, whose order, uneven filling of the orbitals or slight distortion can give a site a gradient or an asymmetry that the structure's symmetry forbids. Where it makes a site's atoms differ, the largest is given. An NQR line leaves out the hyperfine field of that order, which would split it."], "caution": "Some of these results are doubtful; see the notes after them.", "values": {"sites": {"Sc1": {"Vzz_1e21_V_per_m2": 2.7, "asymmetry": 0.81, "isotope": "45Sc", "quadrupole_coupling_size_MHz": 14.4, "highest_NQR_line_MHz": 2.87}, "Sc2": {"Vzz_1e21_V_per_m2": -2.23, "asymmetry": 0.18, "isotope": "45Sc", "quadrupole_coupling_size_MHz": 11.9, "highest_NQR_line_MHz": 2.54}, "Sc3": {"Vzz_1e21_V_per_m2": -1.96, "asymmetry": 0.12, "isotope": "45Sc", "quadrupole_coupling_size_MHz": 10.4, "highest_NQR_line_MHz": 2.23}, "Sc4": {"Vzz_1e21_V_per_m2": 2.68, "asymmetry": 0.21, "isotope": "45Sc", "quadrupole_coupling_size_MHz": 14.2, "highest_NQR_line_MHz": 3.04}, "Rh": {"Vzz_1e21_V_per_m2": -6.64, "asymmetry": 0.25}, "Au": {"Vzz_1e21_V_per_m2": -18.7, "asymmetry": 0.52, "Vzz_axis": "along b", "isotope": "197Au", "quadrupole_coupling_size_MHz": 247, "highest_NQR_line_MHz": 129}}}, "structure": {"cell": {"a": 15.999, "b": 4.806, "c": 6.404, "beta": 109.02}, "sites": [["Sc", "4i", 0.0939, 0, 0.4406], ["Sc", "4i", 0.1615, 0, 0.9602], ["Sc", "4i", 0.3036, 0, 0.707], ["Sc", "4i", 0.4745, 0, 0.2155], ["Rh", "2a", 0, 0, 0], ["Au", "4i", 0.3169, 0, 0.2975]], "relaxed_in": "r²SCAN", "starting_structure": "a guess, made by putting other elements into a known structure and scaling its cell"}, "ground_state": {"method": "r²SCAN", "program": "dft", "energy_above_hull_meV_per_atom": 13, "magnetic_order": "ferromagnetic", "kind_of_order_is_decided_in_this_method": false}, "notes_on_the_results": {"notes": ["By Löwdin's projections in the DFT code, Au's d orbitals hold 9.49 electrons, and dxy + dx²−y² − (dxz + dyz)/2 − dz² is 0.00, with z along the axis of Vzz. These counts move charge from anions to cations, so they compare only between sites with like neighbours, and to about 0.03 electron. A positive imbalance makes Vzz more positive, but uneven p orbitals, which aren't counted, often outweigh it.", "The gradient at Au is less sure than the known error says. Those of linear gold(I) were 11 to 38% too small, and those of square-planar gold(III) up to 1.9 mm/s off, most of all where the measured one is near zero.", "At Sc1, Sc2, Sc3, Sc4 and Rh, a coarser mesh of k-points may change the gradient by up to a quarter, or by 0.04 × 10²¹ V/m² where it is small.", "Where the asymmetry is near 1, Vzz's sign and axis say little.", "The remaining notes are on the crystal's structure and ground state.", "The magnetic order is undecided, since the lowest states are too close to rank with confidence. DFT often gives a metal weak moments that the real one lacks, so this one's may not be real."]}, "run_times": {"this_property": ["r²SCAN single point with electric field gradients (11 atoms, 960 k-points, spin-polarised): 1.9 min on 16 vCPUs (Intel Xeon).", "r²SCAN single point with electric field gradients on a coarser k-mesh as a check (11 atoms, 400 k-points, spin-polarised): 2.1 min on 16 vCPUs (Intel Xeon).", "r²SCAN single point (11 atoms, 400 k-points, spin-polarised): 67 s on 16 vCPUs (AMD EPYC).", "Together these used 82 vCPU-minutes."]}}